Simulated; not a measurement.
{"material": "amorphous Si₀.₆Ga₀.₄O₁.₈ on Si", "family": "amorphous insulators on silicon, germanium and other cubic channels", "design": {"channel": "Si", "host": "Si", "guest": "Ga", "share": 0.4, "nitrogen": 0}, "what": "one periodic stack of amorphous Si₀.₆Ga₀.₄O₁.₈ and Si(001), with two interfaces", "formula": "Ga18O97Si115", "method": "A stack is periodic, with two abrupt interfaces on Si(001), and has no native oxide, interlayer, hydrogen or fixed charge. The insulator has just enough extra anions to take the electrons of the faces' cut bonds. The insulator was melted and quenched between the faces by the learned potential PET-MAD, with every mass set to 25 u, under restraints that keep the channel whole, its back bonds free of anions, the anions apart and the film unpolarised. Then r²SCAN relaxed it for up to about eight steps at one k-point, with the channel's inner planes held, and lined up the two sides by the potentials at their atoms. The insulator's edges are medians over 6 cells of the glass alone, which PET-MAD quenched and r²SCAN relaxed. They are from PBE0 with 1/ε∞ of exact exchange, in one snapshot of PET-MAD's zero-point and 300 K vibrations. The channel's edges are HSE06's at r²SCAN's lattice, with the valence edge raised as spin–orbit coupling raises r²SCAN's. The code is our DFT code, but for the channel's lattice and spin–orbit shift and the glass's ε∞, which are VASP's.", "check_against_measurements": {"summary": "This method failed its check, against internal photoemission from one group on 12 channels and photoemission from seven groups on silicon. Between channels, a change in the insulator's conduction edge over the channel's valence edge was 0.68 eV off (root mean square), where 0.5 was allowed and predicting no change gives 0.70. A change of insulator was 0.69 eV off for electrons, against 0.64, and 0.87 for holes, against 0.92. Without silica, both were about twice as far off as predicting no change. Against internal photoemission, the conduction edges of insulators other than silica lay 0.5 eV too low on silicon, on average, and 0.5 eV too high on germanium. Barriers for holes were 0.7 eV too high on average, and Al₂O₃'s and HfO₂'s on silicon 0.9 to 2.3 eV too high. Nine of the alloy channels weren't compared, SiGe among them. The channel's gap, which the barrier for electrons subtracts, is unchecked, as are the density, the permittivity and the bonds.", "properties": {}}, "caveats": ["The potential feels no long-range field, and it sets where the ions near the interface end up, and so the interface's dipole. Melting eight pairs again in r²SCAN moved their mean barriers by up to 0.7 eV, and the standard errors leave that out.", "A stack has a gap if r²SCAN gives it over 0.3 eV at its one k-point. The others are averaged in, and the mean is unsound if they are the majority.", "By our own rule, a cell is partly crystallised if its cations' strongest Bragg peak is over half a perfect crystal's. Glassy ones have 0.15 to 0.4 of it, and some lie between.", "The hybrid's gaps of these glasses can miss those of real films by about 2 eV either way. Silica's is 9.9 eV against a measured 8.9 (Afanas'ev and Stesmans, 2000)."], "against_photoemission": "This very pair wasn't compared. In the check's Si₀.₆Hf₀.₄O₂ on Si, the insulator's conduction edge over the channel's valence edge is 0.28 eV above one group's measured value, and the barrier for holes is 1.22 eV above one group's measured value. In the check's SiO₂ on Si, the insulator's conduction edge over the channel's valence edge is 0.11 eV below the median of 3 series of measurements (whose values span 0.2 eV), and the barrier for holes is 1.13 eV above the median of 5 series of measurements (whose values span 0.5 eV). This design may miss by another amount.", "this_stack": {"electron_barrier_ev": 3.32, "hole_barrier_ev": 2.875, "r2scan_gap_at_one_k_point_ev": 0.599}, "mean_of_all_stacks": {"electron_barrier_ev": 1.903, "hole_barrier_ev": 4.294, "percent_with_a_gap": 50.0}, "partly_crystallised": false, "strongest_bragg_peak_of_the_cations": 0.184, "mean_atom_of_the_channel_faces": {"bonds_to_insulator_anions": 2.062, "bonds_to_insulator_cations": 0.0, "bonds_along_the_face": 0.0, "share_with_under_four_bonds": 0.0}, "largest_force_left_ev_angstrom": 0.163, "quench_ps": 13.8, "structure_from_learned_potential": {"lattice_angstrom": [[10.88, 0.0, 0.0], [0.0, 10.88, 0.0], [0.0, 0.0, 33.842]], "sites_fractional": [["Si", 0.0644, 0.0099, 0.4147], ["Si", 0.2152, 0.2372, 0.3946], ["Si", 0.9678, 0.4692, 0.4089], ["Si", 0.2821, 0.7655, 0.4055], ["Si", 0.4836, 0.9767, 0.401], ["Si", 0.7689, 0.2577, 0.3952], ["Si", 0.5272, 0.5175, 0.4009], ["Si", 0.73, 0.7303, 0.3989], ["Si", 0.1133, 0.3862, 0.3607], ["Si", 0.3697, 0.1208, 0.3626], ["Si", 0.1316, 0.8737, 0.3645], ["Si", 0.3797, 0.6239, 0.3633], ["Si", 0.6265, 0.3743, 0.3597], ["Si", 0.8788, 0.1222, 0.3569], ["Si", 0.624, 0.8739, 0.3602], ["Si", 0.8793, 0.6212, 0.3648], ["Si", 0.9999, 0.2526, 0.3199], ["Si", 0.2497, 0.9965, 0.3213], ["Si", 0.0017, 0.7508, 0.324], ["Si", 0.2504, 0.5031, 0.3226], ["Si", 0.4959, 0.248, 0.3222], ["Si", 0.7504, 0.9978, 0.3207], ["Si", 0.4987, 0.7482, 0.3209], ["Si", 0.7528, 0.5021, 0.3215], ["Si", 0.125, 0.125, 0.2813], ["Si", 0.375, 0.375, 0.2813], ["Si", 0.125, 0.625, 0.2813], ["Si", 0.375, 0.875, 0.2813], ["Si", 0.625, 0.125, 0.2813], ["Si", 0.875, 0.375, 0.2813], ["Si", 0.625, 0.625, 0.2813], ["Si", 0.875, 0.875, 0.2813], ["Si", 0.0, 0.0, 0.2411], ["Si", 0.25, 0.25, 0.2411], ["Si", 0.0, 0.5, 0.2411], ["Si", 0.25, 0.75, 0.2411], ["Si", 0.5, 0.0, 0.2411], ["Si", 0.75, 0.25, 0.2411], ["Si", 0.5, 0.5, 0.2411], ["Si", 0.75, 0.75, 0.2411], ["Si", 0.125, 0.375, 0.2009], ["Si", 0.375, 0.125, 0.2009], ["Si", 0.125, 0.875, 0.2009], ["Si", 0.375, 0.625, 0.2009], ["Si", 0.625, 0.375, 0.2009], ["Si", 0.875, 0.125, 0.2009], ["Si", 0.625, 0.875, 0.2009], ["Si", 0.875, 0.625, 0.2009], ["Si", 0.0, 0.25, 0.1607], ["Si", 0.25, 0.0, 0.1607], ["Si", 0.0, 0.75, 0.1607], ["Si", 0.25, 0.5, 0.1607], ["Si", 0.5, 0.25, 0.1607], ["Si", 0.75, 0.0, 0.1607], ["Si", 0.5, 0.75, 0.1607], ["Si", 0.75, 0.5, 0.1607], ["Si", 0.125, 0.125, 0.1206], ["Si", 0.375, 0.375, 0.1206], ["Si", 0.125, 0.625, 0.1206], ["Si", 0.375, 0.875, 0.1206], ["Si", 0.625, 0.125, 0.1206], ["Si", 0.875, 0.375, 0.1206], ["Si", 0.625, 0.625, 0.1206], ["Si", 0.875, 0.875, 0.1206], ["Si", 0.0033, 0.9977, 0.0798], ["Si", 0.2427, 0.2573, 0.0811], ["Si", 0.9964, 0.505, 0.0781], ["Si", 0.2488, 0.7513, 0.0793], ["Si", 0.503, 0.9965, 0.08], ["Si", 0.7507, 0.2497, 0.0802], ["Si", 0.5034, 0.4973, 0.0831], ["Si", 0.75, 0.7512, 0.0791], ["Si", 0.1206, 0.3825, 0.0371], ["Si", 0.3745, 0.1297, 0.0458], ["Si", 0.1252, 0.8729, 0.0367], ["Si", 0.3829, 0.6226, 0.0442], ["Si", 0.625, 0.3767, 0.0419], ["Si", 0.8769, 0.1256, 0.0407], ["Si", 0.6264, 0.8739, 0.0371], ["Si", 0.8731, 0.6301, 0.0361], ["Si", 0.0117, 0.2345, 0.9984], ["Si", 0.2311, 0.0361, 0.0056], ["Si", 0.98, 0.7728, 0.9935], ["Si", 0.2865, 0.4792, 0.0042], ["Si", 0.4815, 0.2642, 0.0048], ["Si", 0.7769, 0.9833, 0.0002], ["Si", 0.5163, 0.7225, 0.0005], ["Si", 0.7233, 0.5174, 1.0], ["O", 0.1272, 0.0795, 0.6653], ["Ga", 0.7454, 0.9529, 0.6109], ["O", 0.2636, 0.3831, 0.9122], ["O", 0.5323, 0.1992, 0.9654], ["Ga", 0.3603, 0.7264, 0.5009], ["O", 0.7312, 0.0659, 0.9632], ["Ga", 0.8737, 0.402, 0.9239], ["O", 0.8186, 0.5107, 0.8201], ["O", 0.7849, 0.3532, 0.879], ["Si", 0.2448, 0.5381, 0.6634], ["O", 0.8866, 0.1051, 0.8938], ["Si", 0.7186, 0.2292, 0.7184], ["O", 0.481, 0.2351, 0.4624], ["O", 0.461, 0.4036, 0.5738], ["O", 0.9225, 0.9724, 0.4275], ["O", 0.6517, 0.1319, 0.5046], ["Ga", 0.3737, 0.2017, 0.6656], ["O", 0.6579, 0.0776, 0.6377], ["O", 0.434, 0.775, 0.964], ["Si", 0.3349, 0.4637, 0.7464], ["O", 0.6844, 0.3446, 0.7468], ["Si", 0.2855, 0.5295, 0.9171], ["O", 0.1968, 0.675, 0.6697], ["O", 0.7064, 0.9868, 0.5616], ["O", 0.2729, 0.8572, 0.5163], ["Ga", 0.0362, 0.3839, 0.7353], ["Ga", 0.3338, 0.4552, 0.5452], ["Si", 0.1356, 0.5954, 0.5569], ["O", 0.6267, 0.1544, 0.8959], ["Si", 0.9399, 0.5343, 0.7927], ["O", 0.3277, 0.9023, 0.9023], ["O", 0.1593, 0.9798, 0.4493], ["Si", 0.5217, 0.6353, 0.8747], ["Si", 0.4822, 0.655, 0.7828], ["O", 0.323, 0.3848, 0.4986], ["Ga", 0.041, 0.7441, 0.8232], ["O", 0.5068, 0.7833, 0.7627], ["Si", 0.9275, 0.5088, 0.5005], ["O", 0.0294, 0.5901, 0.5236], ["O", 0.2936, 0.28, 0.6184], ["O", 0.0948, 0.6805, 0.5918], ["Ga", 0.9269, 0.7093, 0.7303], ["O", 0.9977, 0.7477, 0.8749], ["O", 0.2583, 0.3269, 0.8372], ["O", 0.9173, 0.6916, 0.788], ["O", 0.5934, 0.1518, 0.7091], ["O", 0.1433, 0.0479, 0.7449], ["Si", 0.1453, 0.1446, 0.708], ["O", 0.0327, 0.2426, 0.7117], ["O", 0.7163, 0.9419, 0.7792], ["Si", 0.2576, 0.0265, 0.9175], ["Si", 0.5839, 0.4092, 0.7742], ["Ga", 0.773, 0.7503, 0.6683], ["O", 0.3796, 0.3673, 0.9924], ["O", 0.391, 0.8666, 0.4135], ["O", 0.9739, 0.5233, 0.9119], ["O", 0.8814, 0.1445, 0.5329], ["O", 0.4914, 0.3203, 0.6517], ["Si", 0.0573, 0.9424, 0.7648], ["Ga", 0.6448, 0.8487, 0.7425], ["O", 0.8855, 0.042, 0.6286], ["Si", 0.4103, 0.3853, 0.6183], ["O", 0.1282, 0.4443, 0.656], ["Si", 0.8794, 0.8774, 0.4624], ["O", 0.5207, 0.6901, 0.498], ["O", 0.7536, 0.7292, 0.7209], ["O", 0.5384, 0.7696, 0.895], ["O", 0.093, 0.156, 0.4075], ["Ga", 0.0695, 0.7438, 0.6421], ["O", 0.2737, 0.2186, 0.7072], ["O", 0.8097, 0.1359, 0.7411], ["O", 0.6489, 0.5561, 0.8752], ["O", 0.9734, 0.2519, 0.9491], ["O", 0.6324, 0.622, 0.4195], ["O", 0.0731, 0.5654, 0.8189], ["Si", 0.2329, 0.2762, 0.8807], ["O", 0.954, 0.5329, 0.7415], ["O", 0.5329, 0.9723, 0.937], ["O", 0.5519, 0.0185, 0.4415], ["O", 0.7929, 0.5733, 0.4967], ["O", 0.1991, 0.412, 0.7586], ["O", 0.6147, 0.3799, 0.8212], ["O", 0.3453, 0.5185, 0.6277], ["Si", 0.0432, 0.6538, 0.9082], ["O", 0.302, 0.1488, 0.8937], ["Ga", 0.7905, 0.1949, 0.634], ["O", 0.0258, 0.2563, 0.5856], ["O", 0.1863, 0.6196, 0.897], ["Si", 0.9039, 0.271, 0.5585], ["O", 0.8628, 0.3634, 0.41], ["O", 0.7899, 0.2837, 0.589], ["O", 0.8041, 0.9499, 0.4946], ["O", 0.7046, 0.2, 0.4336], ["O", 0.4311, 0.0466, 0.6632], ["O", 0.7301, 0.7926, 0.6208], ["O", 0.9924, 0.7989, 0.4782], ["Ga", 0.7614, 0.1753, 0.8665], ["O", 0.9313, 0.6902, 0.6722], ["Si", 0.456, 0.8546, 0.9234], ["O", 0.4447, 0.372, 0.7609], ["O", 0.765, 0.1512, 0.8158], ["Si", 0.8079, 0.0567, 0.7818], ["O", 0.4713, 0.4646, 0.442], ["O", 0.6232, 0.9124, 0.6925], ["O", 0.2815, 0.3154, 0.429], ["O", 0.9878, 0.4967, 0.4554], ["Si", 0.3896, 0.3495, 0.4594], ["O", 0.4209, 0.5618, 0.9013], ["O", 0.0335, 0.7205, 0.9523], ["Ga", 0.0311, 0.9647, 0.6441], ["O", 0.4759, 0.6596, 0.8308], ["O", 0.2994, 0.0224, 0.9635], ["O", 0.0847, 0.2486, 0.8827], ["O", 0.7847, 0.2791, 0.6791], ["O", 0.3283, 0.4914, 0.7005], ["O", 0.9473, 0.0096, 0.7896], ["O", 0.2483, 0.7187, 0.4505], ["Si", 0.7636, 0.0568, 0.5254], ["Si", 0.5717, 0.0426, 0.6766], ["Ga", 0.6645, 0.6539, 0.4779], ["Si", 0.5974, 0.1463, 0.4615], ["O", 0.1744, 0.4527, 0.5693], ["O", 0.1068, 0.0363, 0.9186], ["O", 0.8771, 0.8807, 0.985], ["O", 0.9119, 0.3816, 0.5251], ["Si", 0.6066, 0.0999, 0.9385], ["O", 0.1213, 0.1342, 0.9957], ["O", 0.7704, 0.7802, 0.4443], ["O", 0.5912, 0.5579, 0.7706], ["O", 0.6201, 0.6205, 0.9856], ["O", 0.988, 0.3775, 0.791], ["O", 0.1281, 0.8592, 0.7981], ["O", 0.0038, 0.8588, 0.7287], ["O", 0.2767, 0.6169, 0.5355], ["O", 0.2625, 0.5545, 0.9639], ["Ga", 0.145, 0.4108, 0.8107], ["Si", 0.0128, 0.1501, 0.91], ["Ga", 0.1524, 0.8463, 0.4809], ["O", 0.3517, 0.5914, 0.7708], ["Si", 0.7158, 0.4526, 0.8477], ["Ga", 0.1357, 0.3453, 0.6123], ["O", 0.7766, 0.4314, 0.9654]]}, "structure_after_r2scan": {"lattice_angstrom": [[10.88, 0.0, 0.0], [0.0, 10.88, 0.0], [0.0, 0.0, 33.842]], "sites_fractional": [["Si", 0.0685, 0.9951, 0.4116], ["Si", 0.2112, 0.2287, 0.3965], ["Si", 0.9673, 0.472, 0.4103], ["Si", 0.2779, 0.7651, 0.4018], ["Si", 0.4762, 0.9777, 0.4031], ["Si", 0.7625, 0.265, 0.4001], ["Si", 0.5224, 0.5171, 0.3991], ["Si", 0.7223, 0.7263, 0.4], ["Si", 0.1161, 0.3878, 0.3637], ["Si", 0.3695, 0.1219, 0.3633], ["Si", 0.1358, 0.8708, 0.3598], ["Si", 0.3806, 0.6262, 0.3607], ["Si", 0.6275, 0.3751, 0.3591], ["Si", 0.8627, 0.1378, 0.3561], ["Si", 0.6196, 0.8756, 0.3626], ["Si", 0.8772, 0.6216, 0.3664], ["Si", 0.0029, 0.256, 0.3213], ["Si", 0.2524, 0.0, 0.3203], ["Si", 0.9991, 0.7481, 0.3234], ["Si", 0.2495, 0.5015, 0.3224], ["Si", 0.4962, 0.2473, 0.3224], ["Si", 0.7484, 0.9951, 0.3218], ["Si", 0.5008, 0.7513, 0.3204], ["Si", 0.7547, 0.5029, 0.3216], ["Si", 0.125, 0.125, 0.2813], ["Si", 0.375, 0.375, 0.2813], ["Si", 0.125, 0.625, 0.2813], ["Si", 0.375, 0.875, 0.2813], ["Si", 0.625, 0.125, 0.2813], ["Si", 0.875, 0.375, 0.2813], ["Si", 0.625, 0.625, 0.2813], ["Si", 0.875, 0.875, 0.2813], ["Si", 0.0, 0.0, 0.2411], ["Si", 0.25, 0.25, 0.2411], ["Si", 0.0, 0.5, 0.2411], ["Si", 0.25, 0.75, 0.2411], ["Si", 0.5, 0.0, 0.2411], ["Si", 0.75, 0.25, 0.2411], ["Si", 0.5, 0.5, 0.2411], ["Si", 0.75, 0.75, 0.2411], ["Si", 0.125, 0.375, 0.2009], ["Si", 0.375, 0.125, 0.2009], ["Si", 0.125, 0.875, 0.2009], ["Si", 0.375, 0.625, 0.2009], ["Si", 0.625, 0.375, 0.2009], ["Si", 0.875, 0.125, 0.2009], ["Si", 0.625, 0.875, 0.2009], ["Si", 0.875, 0.625, 0.2009], ["Si", 0.0, 0.25, 0.1607], ["Si", 0.25, 0.0, 0.1607], ["Si", 0.0, 0.75, 0.1607], ["Si", 0.25, 0.5, 0.1607], ["Si", 0.5, 0.25, 0.1607], ["Si", 0.75, 0.0, 0.1607], ["Si", 0.5, 0.75, 0.1607], ["Si", 0.75, 0.5, 0.1607], ["Si", 0.125, 0.125, 0.1206], ["Si", 0.375, 0.375, 0.1206], ["Si", 0.125, 0.625, 0.1206], ["Si", 0.375, 0.875, 0.1206], ["Si", 0.625, 0.125, 0.1206], ["Si", 0.875, 0.375, 0.1206], ["Si", 0.625, 0.625, 0.1206], ["Si", 0.875, 0.875, 0.1206], ["Si", 0.0029, 0.9982, 0.08], ["Si", 0.2421, 0.2574, 0.0814], ["Si", 0.9957, 0.5056, 0.0785], ["Si", 0.2484, 0.7516, 0.0797], ["Si", 0.5028, 0.9968, 0.0804], ["Si", 0.7502, 0.2502, 0.0804], ["Si", 0.5035, 0.4969, 0.0831], ["Si", 0.749, 0.7518, 0.0794], ["Si", 0.1199, 0.3834, 0.0373], ["Si", 0.3742, 0.1299, 0.0462], ["Si", 0.1243, 0.8726, 0.037], ["Si", 0.383, 0.6244, 0.0447], ["Si", 0.6243, 0.3754, 0.0416], ["Si", 0.8757, 0.1257, 0.041], ["Si", 0.6248, 0.8744, 0.0373], ["Si", 0.8717, 0.6305, 0.0368], ["Si", 0.0125, 0.2331, 0.9992], ["Si", 0.2303, 0.0355, 0.0066], ["Si", 0.9768, 0.7743, 0.9949], ["Si", 0.2865, 0.4805, 0.0054], ["Si", 0.4792, 0.2645, 0.005], ["Si", 0.7754, 0.984, 0.0007], ["Si", 0.5166, 0.7221, 0.0004], ["Si", 0.7224, 0.518, 0.0007], ["O", 0.1329, 0.0874, 0.6666], ["Ga", 0.7629, 0.9483, 0.6105], ["O", 0.2555, 0.3849, 0.9168], ["O", 0.5275, 0.1972, 0.9657], ["Ga", 0.3793, 0.7347, 0.5154], ["O", 0.7284, 0.0669, 0.9641], ["Ga", 0.8735, 0.4029, 0.9245], ["O", 0.8195, 0.5173, 0.8229], ["O", 0.7851, 0.3538, 0.8798], ["Si", 0.2476, 0.5311, 0.6638], ["O", 0.8878, 0.1064, 0.8938], ["Si", 0.7214, 0.2291, 0.7176], ["O", 0.4789, 0.2468, 0.471], ["O", 0.4618, 0.3946, 0.5735], ["O", 0.9236, 0.9547, 0.4193], ["O", 0.6452, 0.1258, 0.5088], ["Ga", 0.3804, 0.1967, 0.6667], ["O", 0.6664, 0.0713, 0.6349], ["O", 0.4354, 0.776, 0.964], ["Si", 0.3355, 0.4615, 0.7473], ["O", 0.6816, 0.3438, 0.7455], ["Si", 0.2819, 0.5314, 0.9194], ["O", 0.2061, 0.6698, 0.6708], ["O", 0.744, 0.9687, 0.5586], ["O", 0.2738, 0.8545, 0.5117], ["Ga", 0.0367, 0.3813, 0.7419], ["Ga", 0.334, 0.4537, 0.5473], ["Si", 0.1397, 0.5981, 0.5607], ["O", 0.6279, 0.1582, 0.8968], ["Si", 0.9428, 0.5392, 0.7966], ["O", 0.3257, 0.9034, 0.9026], ["O", 0.1538, 0.9741, 0.4489], ["Si", 0.516, 0.6316, 0.8749], ["Si", 0.4841, 0.6545, 0.7828], ["O", 0.3205, 0.4204, 0.4963], ["Ga", 0.0429, 0.7507, 0.8259], ["O", 0.5122, 0.7851, 0.7647], ["Si", 0.9394, 0.5165, 0.502], ["O", 0.0444, 0.5994, 0.5235], ["O", 0.2974, 0.2746, 0.619], ["O", 0.0918, 0.6812, 0.5949], ["Ga", 0.9296, 0.709, 0.7335], ["O", 0.997, 0.7534, 0.8772], ["O", 0.2648, 0.3361, 0.8417], ["O", 0.92, 0.6961, 0.7907], ["O", 0.6007, 0.1471, 0.7065], ["O", 0.1504, 0.046, 0.7458], ["Si", 0.1535, 0.1469, 0.7103], ["O", 0.0424, 0.2456, 0.7153], ["O", 0.7236, 0.9434, 0.7776], ["Si", 0.2575, 0.0271, 0.9188], ["Si", 0.5859, 0.4089, 0.7746], ["Ga", 0.7809, 0.7467, 0.6697], ["O", 0.3798, 0.3699, 0.9926], ["O", 0.3841, 0.8656, 0.4147], ["O", 0.9701, 0.5264, 0.912], ["O", 0.8829, 0.1563, 0.5288], ["O", 0.4977, 0.3149, 0.6516], ["Si", 0.0614, 0.9447, 0.7663], ["Ga", 0.648, 0.8485, 0.7424], ["O", 0.8973, 0.041, 0.6298], ["Si", 0.4143, 0.3784, 0.6188], ["O", 0.1293, 0.4426, 0.6542], ["Si", 0.8791, 0.8807, 0.4593], ["O", 0.5304, 0.693, 0.5017], ["O", 0.7576, 0.728, 0.7221], ["O", 0.5323, 0.7673, 0.894], ["O", 0.0869, 0.1419, 0.4016], ["Ga", 0.0767, 0.7437, 0.6463], ["O", 0.285, 0.2155, 0.7092], ["O", 0.8141, 0.1407, 0.7413], ["O", 0.644, 0.5539, 0.876], ["O", 0.9731, 0.2512, 0.9502], ["O", 0.6253, 0.6183, 0.421], ["O", 0.077, 0.5731, 0.8217], ["Si", 0.2338, 0.2793, 0.884], ["O", 0.9558, 0.5319, 0.7457], ["O", 0.534, 0.9717, 0.9353], ["O", 0.5364, 0.0279, 0.444], ["O", 0.8032, 0.5783, 0.4979], ["O", 0.2012, 0.4141, 0.7626], ["O", 0.6201, 0.3788, 0.8211], ["O", 0.3506, 0.5121, 0.6283], ["Si", 0.0407, 0.6564, 0.9098], ["O", 0.3034, 0.1523, 0.8969], ["Ga", 0.7985, 0.1918, 0.6341], ["O", 0.0357, 0.2496, 0.5832], ["O", 0.1837, 0.6215, 0.8989], ["Si", 0.9118, 0.2736, 0.558], ["O", 0.8615, 0.3662, 0.4141], ["O", 0.8, 0.2825, 0.5892], ["O", 0.8059, 0.975, 0.4853], ["O", 0.6948, 0.2058, 0.4375], ["O", 0.4387, 0.0428, 0.6606], ["O", 0.7456, 0.7891, 0.6214], ["O", 0.9858, 0.8035, 0.4789], ["Ga", 0.7619, 0.1766, 0.8668], ["O", 0.9388, 0.6874, 0.6753], ["Si", 0.4546, 0.8547, 0.923], ["O", 0.4453, 0.3721, 0.763], ["O", 0.7642, 0.1511, 0.8161], ["Si", 0.8117, 0.0601, 0.7819], ["O", 0.4458, 0.4491, 0.433], ["O", 0.6294, 0.9078, 0.6913], ["O", 0.2648, 0.2797, 0.4377], ["O", 0.9948, 0.5026, 0.4562], ["Si", 0.3764, 0.3473, 0.4608], ["O", 0.4166, 0.5586, 0.9021], ["O", 0.0313, 0.7203, 0.9542], ["Ga", 0.0417, 0.9648, 0.6479], ["O", 0.4693, 0.6504, 0.8307], ["O", 0.2995, 0.0182, 0.9649], ["O", 0.0861, 0.2491, 0.884], ["O", 0.7895, 0.279, 0.6785], ["O", 0.3258, 0.4774, 0.7008], ["O", 0.9522, 0.0165, 0.79], ["O", 0.2155, 0.7111, 0.441], ["Si", 0.772, 0.0594, 0.5236], ["Si", 0.5795, 0.0374, 0.6742], ["Ga", 0.6745, 0.6603, 0.4813], ["Si", 0.5884, 0.1503, 0.4663], ["O", 0.1744, 0.4523, 0.5697], ["O", 0.1069, 0.0365, 0.9196], ["O", 0.8754, 0.8823, 0.985], ["O", 0.9236, 0.3907, 0.5269], ["Si", 0.6049, 0.1005, 0.9387], ["O", 0.1229, 0.1345, 0.9954], ["O", 0.7648, 0.7797, 0.4451], ["O", 0.5937, 0.5575, 0.7709], ["O", 0.6199, 0.6207, 0.9854], ["O", 0.9925, 0.3816, 0.797], ["O", 0.131, 0.8633, 0.8001], ["O", 0.0074, 0.859, 0.7307], ["O", 0.288, 0.6244, 0.5444], ["O", 0.2628, 0.5605, 0.9661], ["Ga", 0.1514, 0.4205, 0.8153], ["Si", 0.0133, 0.1504, 0.9108], ["Ga", 0.1526, 0.8292, 0.4765], ["O", 0.3551, 0.5952, 0.7675], ["Si", 0.7158, 0.4537, 0.8489], ["Ga", 0.1393, 0.3381, 0.6127], ["O", 0.7779, 0.4326, 0.9663]]}, "definitions": "The barrier for holes is the channel's valence edge less the insulator's, and that for electrons is the insulator's conduction edge less the channel's. By our own rule, the glass's valence edge passes over one filled level for every 20 anions, which in oxides usually puts it 0.2 to 0.7 eV under the highest, and with nitrogen can put it further. Its conduction edge passes over up to as many empty levels that are spread over fewer than ten atoms.", "run_times": ["r²SCAN and HSE06 on the channel's crystal in our DFT code (8 atoms): 26 s on 16 vCPUs (Intel Xeon).", "melt, quench and vibrations of the glass with PET-MAD, 6 runs (112 atoms): 2,393 to 4,398 s each on 4 vCPUs (AMD EPYC).", "r²SCAN relaxation of the glass in our DFT code, 6 runs (112 atoms): 117 to 2,294 s each on 16 vCPUs (AMD EPYC, Intel Xeon).", "levels of the glass in our DFT code, once with HSE06 and twice with dielectric-dependent PBE0, 6 runs (112 atoms): 257 to 358 s each on 16 vCPUs (AMD EPYC).", "melt and quench of the insulator on the channel with PET-MAD, 10 runs (230 atoms): 650 to 1,259 s each on 16 vCPUs (AMD EPYC, Intel Xeon).", "r²SCAN relaxation of the stack in our DFT code, 10 runs (230 atoms): 175 to 527 s each on 16 vCPUs (AMD EPYC, Intel Xeon)."]}